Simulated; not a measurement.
{"formula": "La2Rh4PdSn3", "space_group": "P-4m2", "property": "Bader charges", "method": {"name": "r²SCAN, with Bader's analysis of the density", "program": "our DFT code", "known_error": "In our tests on over 100 crystals, our DFT code's and VASP's mean charges of an element differed by 0.01 e in the median, and by about 0.3 e at most, in perchlorates, where our DFT code's match a calculation with all the electrons."}, "notes": ["Sites are numbered by element in the order of the structure's list, and are given only where an element's atoms differ by 0.05 e or more.", "A Bader charge is not an oxidation state: in a salt it's usually smaller, and in an alloy it also counts how the atoms share the space.", "Our own script averages the atoms' charges, and gives any maximum of the density on a bond between two like atoms of a non-metal or metalloid to those atoms.", "Electrons between the atoms, as in an electride, count as an atom's unless the density has a maximum there.", "The values leave out spin–orbit coupling."], "structure": {"cell": {"a": 4.132, "c": 12.311}, "sites": [["La", "2g", 0, 0.5, 0.2797], ["Rh", "1a", 0, 0, 0], ["Rh", "1b", 0.5, 0.5, 0], ["Rh", "2g", 0, 0.5, 0.6598], ["Pd", "1c", 0.5, 0.5, 0.5], ["Sn", "1d", 0, 0, 0.5], ["Sn", "2g", 0, 0.5, 0.8734]], "relaxed_in": "r²SCAN", "starting_structure": "a calculated one from the Alexandria database"}, "values": {"mean_charges_e": {"La": 1.52, "Rh": -0.81, "Pd": -0.55, "Sn": 0.25}, "charges_of_unlike_sites_e": {"Rh1": -0.63, "Rh2": -0.63, "Rh3": -0.99}, "mean_basin_volumes_Å3": {"La": 21.7, "Rh": 21.1, "Pd": 19.8, "Sn": 20.9}}, "ground_state": {"method": "r²SCAN", "program": "our DFT code", "energy_above_hull_meV_per_atom": 66, "magnetic_order": "none"}, "run_times": {"this_property": ["Our DFT code, r²SCAN single point with Bader charges (10 atoms, 432 k-points): 57 s on 4 vCPUs (Intel Xeon)."]}}